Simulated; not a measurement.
{"formula": "Rb2BaPt2(CN)8", "space_group": "P4/mmm", "property": "Bader charges", "method": {"name": "r²SCAN, with Bader's analysis of the density", "program": "our DFT code", "known_error": "In our tests on over 100 crystals, our DFT code's and VASP's mean charges of an element differed by 0.01 e in the median, and by about 0.3 e at most, in perchlorates, where our DFT code's match a calculation with all the electrons."}, "notes": ["A Bader charge is not an oxidation state: in a salt it's usually smaller, and in an alloy it also counts how the atoms share the space.", "Our own script averages the atoms' charges, and gives any maximum of the density on a bond between two like atoms of a non-metal or metalloid to those atoms.", "The values leave out spin–orbit coupling.", "The remaining notes are on the crystal's structure and ground state.", "The gap in r²SCAN is typically 20 to 30% too narrow, by our tests.", "With spin–orbit coupling a gap in r²SCAN is usually too narrow, so it needn't be nearer the real one than the gap without."], "structure": {"cell": {"a": 7.819, "c": 6.968}, "sites": [["Rb", "2e", 0, 0.5, 0.5], ["Ba", "1a", 0, 0, 0], ["Pt", "2h", 0.5, 0.5, 0.2443], ["C", "8r", 0.3211, 0.3211, 0.2414], ["N", "8r", 0.216, 0.216, 0.2383]], "relaxed_in": "r²SCAN", "starting_structure": "a measured one from the Crystallography Open Database"}, "values": {"mean_charges_e": {"Rb": 0.9, "Ba": 1.74, "Pt": 0.63, "C": 0.85, "N": -1.45}, "mean_basin_volumes_Å3": {"Rb": 28.2, "Ba": 26.4, "Pt": 20.5, "C": 10.9, "N": 22.2}}, "ground_state": {"method": "r²SCAN", "program": "our DFT code", "energy_above_hull_meV_per_atom": 39, "magnetic_order": "none"}, "notes_on_the_results": {"notes": ["The basins leave out 9% of the cell, where the density is under 0.001 electrons per bohr³."]}, "run_times": {"this_property": ["Our DFT code, r²SCAN single point with Bader charges (21 atoms, 96 k-points): 23 s on 4 vCPUs (AMD EPYC)."]}}